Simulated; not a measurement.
{"formula": "SrSn2Se3", "space_group": "Immm", "property": "large polarons", "method": {"name": "r²SCAN+rVV10, by Fröhlich's model and Feynman's solution of it, from the band masses, the Born charges and the vibrations at Γ, with the response to a field in r²SCAN", "program": "dft", "known_error": "In our tests on six simple semiconductors and halides, the electrons' coupling lay within 20% of the value that follows from measurements in five (listed by Devreese, arXiv:cond-mat/0004497) and was half of it in CuCl (whose measured phonon we took from memory), and holes, edges of d or f bands and compounds of Pb, Bi or Po weren't tested."}, "notes": ["The values leave out spin–orbit coupling."], "caution": "Some of these results are doubtful; see the notes after them.", "structure": {"cell": {"a": 4.309, "b": 6.078, "c": 12.957}, "sites": [["Sr", "2a", 0, 0, 0], ["Sn", "4i", 0, 0, 0.3343], ["Se", "2d", 0.5, 0, 0.5], ["Se", "4j", 0.5, 0, 0.1714]], "relaxed_in": "r²SCAN+rVV10", "starting_structure": "a calculated one from the Alexandria database"}, "values": {"electron_frohlich_coupling": null, "electron_polaron_binding_meV": null, "electron_polaron_mass_m_e": null, "hole_frohlich_coupling": null, "hole_polaron_binding_meV": null, "hole_polaron_mass_m_e": null, "mean_longitudinal_polar_phonon_meV": null}, "ground_state": {"method": "r²SCAN+rVV10", "program": "dft", "energy_above_hull_meV_per_atom": 56, "magnetic_order": "none"}, "notes_on_the_results": {"notes": ["A vibration at Γ is imaginary, at 52i cm⁻¹, so the crystal would distort. That vibration's kinetic energy is 67% Se and 33% Sn. The model can't be solved with that vibration. ε∞, which doesn't depend on the vibrations, is 15.43.", "The remaining notes are on the crystal's structure and ground state.", "At its size, the gap in r²SCAN+rVV10 is typically 20 to 40% too narrow, by our tests, and can be under half the real one."]}, "run_times": {"this_property": ["r²SCAN+rVV10 finite-difference Γ-point phonons with their ground state (6 atoms, 135 k-points): 26 s on 16 vCPUs (AMD EPYC).", "r²SCAN DFPT permittivity and Born charges with their ground state (6 atoms, 135 k-points, 540-point k-mesh for the density and further k-points of its own for the field's response): 66 s on 16 vCPUs (AMD EPYC).", "r²SCAN+rVV10 single point with band energies, 5 runs (6 atoms, 135 k-points): from 6 s (bands at 7 k-points) to 16 s (bands at 91 k-points) on 4 vCPUs, summing to 48 s.", "Together these used 28 vCPU-minutes."]}}